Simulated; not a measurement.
{"formula": "Sr2MgPt4Al3", "space_group": "P-4m2", "property": "plasma frequency and Fermi velocity", "method": {"name": "r²SCAN", "program": "The DFT code and BoltzTraP2 26.3.1", "known_error": "In our tests on 28 metals, its plasma frequencies missed the measured ones by 13% in the median and were mostly too high, most of all in the magnets Fe and FeSn, at 1.7 and 2.6 times the measured."}, "notes": ["BoltzTraP2 interpolated the bands from 115 irreducible k-points. The sums over the Fermi surface are at 300 K, without spin–orbit coupling. The plasma frequency is Drude's, unscreened. All electrons are taken to have one mean free path λ, which isn't calculated. Correlations that make electrons heavier are left out."], "values": {"plasma_frequency_eV": 4.78, "rms_fermi_velocity_1e5_m_per_s": 6.75, "resistivity_times_mean_free_path_1e-16_ohm_m2": 14.9, "lowest_plasma_frequency_eV": 4.02, "highest_plasma_frequency_eV": 5.12, "resistivity_times_mean_free_path_along_best_axis_1e-16_ohm_m2": 12.6, "resistivity_times_mean_free_path_along_worst_axis_1e-16_ohm_m2": 23.3}, "structure": {"cell": {"a": 4.416, "c": 10.324}, "sites": [["Sr", "2g", 0, 0.5, 0.258], ["Mg", "1a", 0, 0, 0], ["Pt", "1c", 0.5, 0.5, 0.5], ["Pt", "1d", 0, 0, 0.5], ["Pt", "2g", 0, 0.5, 0.8624], ["Al", "1b", 0.5, 0.5, 0], ["Al", "2g", 0, 0.5, 0.6169]], "relaxed_in": "r²SCAN", "starting_structure": "a calculated one from the Alexandria database"}, "ground_state": {"method": "r²SCAN", "program": "dft", "energy_above_hull_meV_per_atom": 3, "magnetic_order": "none"}, "notes_on_the_results": {"notes": ["The plasma frequency is 5.12 eV in the ab plane and 4.02 along c, with a root mean square of 4.78. On their own k-mesh, these sums have 0.39 states per eV and atom at the Fermi level.", "The resistivity times λ is 12.6 × 10⁻¹⁶ Ω m² in the ab plane and 23.3 along c, with a harmonic mean of 14.9."]}, "run_times": {"this_property": ["r²SCAN single point with band energies (10 atoms, 256 k-points, bands at 50 k-points): 23 s on 4 vCPUs (AMD EPYC).", "r²SCAN single point with band energies, 2 runs (10 atoms, 256 k-points): 15 s (bands at 115 k-points) and 18 s (bands at 320 k-points) on 16 vCPUs (AMD EPYC).", "BoltzTraP2, band interpolation and Boltzmann transport, 2 runs (10 atoms): 7 s (10 bands, 115 irreducible k-points) and 9 s (9 bands, 50 irreducible k-points) on 4 vCPUs (AMD EPYC).", "Together these used 11 vCPU-minutes."]}}